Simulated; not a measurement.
{"formula": "WO2IBr", "space_group": "Cc", "property": "effective masses", "method": {"name": "r²SCAN+rVV10 without spin–orbit coupling or phonons, as the bare bands' conductivity masses, averaged over each edge's carriers at 300 K", "program": "The DFT code and BoltzTraP2 26.3.1", "known_error": "In our tests against HSE06 with spin–orbit coupling, r²SCAN's mean masses were 8% off for the electrons of 12 semiconductors and 13% off for the holes of nine, which were mostly too light."}, "notes": ["The layers lie in the bc plane.", "A carrier's mass is the harmonic mean over directions.", "The distance to the next band is the least at one k-point, among the states within 0.1 eV of the edge.", "Spin–orbit coupling on its heavy atoms can change the masses markedly.", "Values are capped at 50 mₑ. A heavier mass is only rough, and the interpolation's noise can make it far too light.", "Coordinates of k are in the reciprocal axes of the conventional cell.", "The remaining notes are on the crystal's structure and ground state.", "With spin–orbit coupling a gap in r²SCAN+rVV10 is usually too narrow, so it needn't be nearer the real one than the gap without."], "caution": "Some of these results are doubtful; see the notes after them.", "values": {"electron_mass_mₑ": 0.45, "electron_masses_by_direction_mₑ": {"along c": 0.26, "along b": 0.35, "normal to the bc plane": "over 50"}, "electron_mass_within_layers_mₑ": 0.3, "electron_density_of_states_mass_mₑ": 1.4, "effective_density_of_conduction_states_at_300_K_per_cm3": 3.9e+19, "conduction_bottom_at": "Γ", "distance_to_the_next_conduction_band_eV": 0.31, "hole_mass_mₑ": 1.1, "hole_masses_by_direction_mₑ": {"along c": 0.57, "normal to the bc plane": 1.4, "along b": 6.6}, "hole_mass_within_layers_mₑ": 1.0, "hole_density_of_states_mass_mₑ": 3.0, "effective_density_of_valence_states_at_300_K_per_cm3": 1.3e+20, "valence_top_at": "near k = (0, 0.36, 0)", "distance_to_the_next_valence_band_eV": 0.04}, "structure": {"cell": {"a": 16.485, "b": 3.882, "c": 7.473, "beta": 103.08}, "sites": [["W", "4a", 0, 0.0653, 0], ["O", "4a", 0.0003, 0, 0.2502], ["O", "4a", 0.0005, 0.4821, 0.5003], ["I", "4a", 0.1665, -0.0082, 0.5831], ["Br", "4a", 0.3465, 0.5024, 0.9234]], "relaxed_in": "r²SCAN+rVV10", "starting_structure": "a calculated one from the Open Quantum Materials Database"}, "ground_state": {"method": "r²SCAN+rVV10", "program": "dft", "energy_above_hull_meV_per_atom": 0, "magnetic_order": "none"}, "notes_on_the_results": {"notes": ["Electrons, whose edge lies at Γ: 0.26 mₑ along c, 0.35 along b and 5900 normal to the bc plane, with a harmonic mean of 0.45. Within the layers the mass runs from 0.26 mₑ along c to 0.35 along b, with a harmonic mean of 0.30. Their density-of-states mass, with all bands and valleys, is 1.35 mₑ. At the edge's own wavevector, the next band lies 0.41 eV higher. Among the states within 0.1 eV of the edge, that vertical distance falls to about 0.31 eV.", "With spin–orbit coupling the valence top is at Γ, so the holes' masses may differ from these.", "The remaining notes are on the crystal's structure and ground state.", "At its size, the gap in r²SCAN+rVV10 is typically 20 to 40% too narrow, by our tests, and can be under half the real one."]}, "run_times": {"this_property": ["r²SCAN+rVV10 single point with band energies, 5 runs (10 atoms, 120 k-points): from 17 s (bands at 69 k-points) to 54 s (bands at 320 k-points) on 16 vCPUs (Intel Xeon), summing to 2.4 min.", "r²SCAN+rVV10 single point with band energies (10 atoms, 120 k-points, bands at 2 k-points): 36 s on 4 vCPUs (Intel Xeon).", "BoltzTraP2, band interpolation and Boltzmann transport (10 atoms, 5 bands, 579 irreducible k-points): 5 s on 4 vCPUs (Intel Xeon).", "Together these used 41 vCPU-minutes."]}}